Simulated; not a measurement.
{"property": "XPS core-level shifts at a defect", "host": "quartz-type GeO₂", "formula": "GeO2", "space_group": "P3_121", "defect": "F on a site of O next to a vacancy of O", "symbol": "F_O–v_O(+1)", "charge": 1, "series": ["Core-level shifts of F in quartz-type GeO₂", "Core-level shifts of the host's atoms around a guest on a site of O next to a vacancy of O in quartz-type GeO₂"], "method": "Every value is calculated by DFT, and not measured, in the plane-wave PAW program VASP 6.6.1. The cell has 126 sites, on a lattice from r²SCAN in our DFT code, with one mean-value k-point, a cutoff of 410 eV, a finer grid for the density than usual and the PAW files F, Ge_d_GW and O. The start is the lowest state of this charge in an earlier search of many sites, shapes and spins, in r²SCAN and HSE06. Its relaxation is in the meta-GGA r²SCAN, as a closed shell. That state's bonds, charges and core levels are used to choose at most three atoms, within 5.5 Å of the defect. On that structure, r²SCAN, the screened hybrid HSE06 and the GGA PBEsol give each one's binding energy as the difference of two total energies (ΔSCF), without and with a whole core hole. Its electron leaves the cell, the valence electrons relax, and the atoms and the other core electrons are held. The hole has no spin, and there is no spin–orbit coupling. Such an energy holds a constant of the PAW file, so only its shift is given, from a reference in the same supercell. Our own code aligns each cell with the perfect one by its far atoms' core levels, and takes out the potential of a charged defect's images, as Kumagai and Oba's point charges (Phys. Rev. B 89, 195205) in the crystal's calculated static permittivity. Bader charges are from critic2, with the smooth valence density summed in the whole density's basins, so they can differ from all-electron ones. The warm-ups start from neutral atoms' density, which in a charged cell draws a harmless warning from VASP's mixer (BRMIX).", "definitions": "A positive shift is to a higher binding energy. It's that between two peaks of one sample, with one Fermi level, in the limit of few defects. A defect that moves the Fermi level also moves all the peaks together, which isn't counted. A charged defect's own potential is counted, with no screening by free carriers or by a nearby defect of the other sign. The initial-state part is from the Kohn–Sham core level in the ground state, and the screening part is the rest, which is negative where the electrons screen the hole better than at the reference. The final state is the one that an SCF with a closed shell reached, and there are no satellites, widths or intensities. Few atoms lie beside a dilute defect, so a shift doesn't show that its peak could be seen. A small v is a vacancy.", "lab_check": "This method missed its lab check, whose mark was a mean miss of 25%. On 36 shifts of a host's atom with one or two known bonds changed, r²SCAN's mean miss was 0.63 eV, or 56% of the measured shifts' mean size (59% in HSE06 and 52% in PBEsol). Of the 34 that were measured at 0.3 eV or more, it gave 33 the right sign and 1 almost no shift, but it gave the smaller shift of Si–H in silicon the wrong sign. All are lines of O, C, Si, Ge or As, so no metal's line was checked, and none was measured at a lone defect in a bulk crystal. They are of the same bond at a surface, at an interface or in a film, where its strain, screening and charge differ. Our shift was too large in 13 of the 14 where our defect was charged (mostly O–H), and too small in 15 of the 22 where it was neutral. On 6 shifts between two forms of a guest, mostly in heavily doped or implanted samples, r²SCAN's mean miss was 2.55 eV (89%), with every sign right. Most of that miss is from two shifts in SiO₂ between forms of opposite charge, which it made about 2.5 times too large.", "known_error": "In our tests in r²SCAN, a cell about twice as large moved 35 shifts at 16 charged defects by a mean 0.02 eV (1.5% of their mean size) and at most 0.08, and 12 shifts at 6 neutral ones by a mean 0.04 eV (6%) and at most 0.15, at a deep defect in silicon. A cutoff of 600 eV with harder PAW files for the light elements moved 20 shifts by a mean 0.01 eV (0.7%). Like atoms' core levels in the perfect cells differ by up to 0.04 eV, and mostly by under 0.01, so a shift of under 0.1 eV means little. Searching 61 defects again, with three times the random moves, found a lower state at 7 of their 183 stable charges (4%).", "lines": [{"line": "F 1s", "atom": "F2", "which": "the defect's own F", "neighbours_in_r²SCAN": "1 Ge at 1.74 Å", "Bader_charge_in_r²SCAN_e": -0.72, "against": "the line of F_O(+1) in the same crystal", "shift_eV": {"r²SCAN": -1.93, "HSE06": -1.96, "PBEsol": -1.82}, "agreement_between_methods": "The three methods agree on the sign. They span 0.14 eV, or 7% of their mean size.", "parts_in_r²SCAN_eV": {"initial_state": -2.14, "screening": 0.21}, "alignment_and_images_included_in_r²SCAN_eV": -0.06, "reference_sites_in_r²SCAN": [{"neighbours": "2 Ge at 1.88 to 1.92 Å", "Bader_charge_e": -0.74}]}, {"line": "Ge 2p", "atom": "Ge1", "which": "part of the defect itself, on no site of Ge's own or sharing one", "neighbours_in_r²SCAN": "3 O at 1.74 to 2.04 Å and 1 Ge at 2.48 Å", "Bader_charge_in_r²SCAN_e": 1.76, "against": "the line of Ge in the perfect crystal", "shift_eV": {"r²SCAN": 0.92, "HSE06": 0.98, "PBEsol": 0.89}, "agreement_between_methods": "The three methods agree on the sign. They span 0.09 eV, or 10% of their mean size.", "parts_in_r²SCAN_eV": {"initial_state": 1.37, "screening": -0.45}, "alignment_and_images_included_in_r²SCAN_eV": 0.49, "reference_sites_in_r²SCAN": [{"neighbours": "4 O at 1.75 to 1.76 Å", "Bader_charge_e": 2.52}]}, {"line": "O 1s", "atom": "O7", "which": "the O whose bonds the defect changes most, or one of several such, which is on or near a site of its own, 2.0 Å from the nearest part of the defect", "neighbours_in_r²SCAN": "3 Ge at 1.85 to 2.04 Å", "Bader_charge_in_r²SCAN_e": -1.28, "against": "the line of O in the perfect crystal", "shift_eV": {"r²SCAN": 1.78, "HSE06": 1.82, "PBEsol": 1.71}, "agreement_between_methods": "The three methods agree on the sign. They span 0.11 eV, or 6% of their mean size.", "parts_in_r²SCAN_eV": {"initial_state": 2.16, "screening": -0.38}, "alignment_and_images_included_in_r²SCAN_eV": 0.47, "reference_sites_in_r²SCAN": [{"neighbours": "2 Ge at 1.75 to 1.76 Å", "Bader_charge_e": -1.26}]}], "structure_in_r²SCAN": {"shape": "One Ge lies between the sites, with 3 O at 1.74 to 2.04 Å and 1 Ge at 2.48 Å. One F lies on a 2-fold site of O, with 1 Ge at 1.74 Å. A 4-fold site of Ge is empty, 1.26 Å from the Ge and 1.78 Å from the F. A 2-fold site of O is empty, 1.49 Å from the Ge and 2.83 Å from the F. The two empty sites are 1.75 Å apart. Those two atoms are 2.96 Å apart.", "largest_force_eV_per_Å": 0.03, "triplet_above_the_closed_shell_at_this_structure_and_k_point_eV": 4.15, "nearest_and_most_shifted_atoms": {"columns": "atom, x, y and z (Å from the defect's middle), Bader charge (e), and initial-state shift (eV; F 1s, Ge 2p and O 1s) from its own site in the perfect crystal, or for one of the defect's own atoms from its reference", "rows": ["Ge1 0.876 -0.453 -0.702 +1.76 +1.37", "F2 -0.846 0.308 1.579 -0.72 -2.14", "O3 -0.320 -1.710 -0.628 -1.23 +0.82", "Ge4 1.022 1.845 -1.614 +2.01 +1.06", "O5 1.848 -0.800 0.696 -1.25 +0.71", "Ge6 -2.469 0.007 2.124 +2.56 +0.67", "O7 2.296 -1.057 -2.040 -1.28 +2.16", "O8 -0.149 3.033 -2.134 -1.23 +0.81", "O9 -3.240 -0.681 0.718 -1.24 +0.56", "O10 -3.102 1.544 2.649 -1.25 +0.51", "O11 2.001 2.345 -0.253 -1.25 +0.60", "O12 -2.556 -1.049 3.508 -1.26 +0.52", "O13 -0.771 0.172 -3.981 -1.27 +0.69", "O14 2.026 1.544 -3.045 -1.23 +0.89", "O15 -0.092 0.553 4.511 -1.26 +0.41", "O16 1.882 1.479 2.570 -1.25 +0.49", "Ge17 3.437 -2.434 -1.572 +2.50 +1.06", "Ge18 2.566 -0.026 -3.568 +2.49 +1.13", "O19 1.688 -0.772 -4.869 -1.25 +0.82"]}, "references": {"F_O(+1)": "One F lies on a 2-fold site of O, with 2 Ge at 1.88 to 1.92 Å."}, "primitive_cell_Å": ["4.9873 0.0000 0.0000", "-2.4936 4.3191 0.0000", "0.0000 0.0000 5.6746"], "supercell_matrix": [[0, 1, -2], [2, -1, 0], [-3, -2, 0]], "nearest_image_Å": 12.4}, "run_times": ["r²SCAN relaxation in VASP, with core levels and a triplet's single point, 2 runs (125 to 126 atoms): 1,208 to 1,260 s each on 16 vCPUs (AMD EPYC).", "r²SCAN relaxation of the perfect cell in VASP, with core levels (126 atoms): 855 s on 16 vCPUs (AMD EPYC).", "r²SCAN single point in VASP, and its Bader charges in critic2, 3 runs (125 to 126 atoms): 316 to 512 s each on 16 vCPUs (AMD EPYC, Intel Xeon).", "r²SCAN single points without a core hole and with each, in VASP, from a semilocal warm-up, 4 runs (125 to 126 atoms): 389 to 773 s each on 16 vCPUs (AMD EPYC, Intel Xeon).", "HSE06 single point without a core hole, in VASP, from a semilocal warm-up, 3 runs (125 to 126 atoms): 1,061 to 1,516 s each on 16 vCPUs (AMD EPYC).", "HSE06 single point with a core hole, in VASP, from a semilocal warm-up, 6 runs (125 to 126 atoms): 1,235 to 1,854 s each on 16 vCPUs (AMD EPYC).", "PBEsol single points without a core hole and with each, in VASP, from a semilocal warm-up, 4 runs (125 to 126 atoms): 196 to 536 s each on 16 vCPUs (AMD EPYC).", "PBEsol single point without a core hole, in VASP, from a semilocal warm-up (126 atoms): 123 s on 16 vCPUs (AMD EPYC)."]}